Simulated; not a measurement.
{"formula": "MgCdO2", "space_group": "Cm", "property": "point defect", "of": {"defect": "Li on Cd's site", "site": ["Cd", "2a", 0.7488, 0, 0.2342]}, "method": {"name": "r²SCAN supercell at one k-point, searched from several starting structures in PBEsol, relaxed in VASP, given its energies by single points in our DFT code, corrected for its size, and set against HSE06's band edges", "program": "VASP 6.6.1 for the supercells' structures, with our DFT code for their energies, our DFT code for the band edges and the permittivity, and pydefect 0.10.1 for the correction", "known_error": "Twenty-four acceptors' levels were 0.26 eV from measured ones on average, and mostly too deep, and localised holes were up to 0.8 eV too deep; formation energies were 0.5 eV off for Schottky and Frenkel pairs, nearly all in halides, and a like calculation of neutral oxygen vacancies was 0.8 eV off. All those tests but the oxygen vacancies' had VASP's energies for the supercells, and not our DFT code's. The cells weren't relaxed again in our DFT code, which would usually change the energies only slightly. A capture's relaxation and emission peak are more sensitive to that."}, "notes": ["Charges from +1 to −1 were calculated, in a supercell of 72 atoms whose images lie 10.1 Å apart. There, at one mean-value k-point, away from Γ, VASP relaxed eleven defect structures with PBEsol, and then, with r²SCAN, the best at each charge that the defect held. A relaxation stops, often at its first step in the second functional, once it is predicted to gain under 4 meV more in the first or 8 meV in the second, and that gain is counted. One that runs out of steps may have up to 50 meV left. The size correction (after Kumagai and Oba) uses a static permittivity of 7.3 to 8.1 by axis. Of two sites it is on the one that is lowest at a charge of −1, by 0.03 eV in PBEsol. Its other charges were started only there, and on another site its levels may differ.", "This Li has no valence electron left to give once the defect's charge is −1, so at +1 the further holes are on the host's atoms. Only the nearest neighbours are listed, so longer bonds may be left out. HSE06 often makes so wide a gap too narrow, by a few tenths of an eV or, in the widest, by over 2 eV, so levels may lie further from one edge or both than is given, and one just inside the true gap may be missed. The edges' error also passes into the formation energies of charged states, and of those with a shallow or localised carrier.", "The remaining notes are on the crystal's structure and ground state.", "The gap of an oxide of Zn, Cd, In or tetravalent Sn in r²SCAN is often half the real one."], "caution": "Some of these results are doubtful; see the notes after them.", "structure": {"cell": {"a": 11.229, "b": 3.363, "c": 5.952, "beta": 99.67}, "sites": [["Mg", "2a", 0, 0, 0], ["Mg", "2a", 0.2581, 0, 0.7583], ["Cd", "2a", 0.5074, 0, 0.5137], ["Cd", "2a", 0.7488, 0, 0.2342], ["O", "2a", 0.0811, 0, 0.7308], ["O", "2a", 0.3088, 0, 0.4593], ["O", "2a", 0.549, 0, 0.1668], ["O", "2a", 0.8222, 0, 0.9148]], "relaxed_in": "r²SCAN", "starting_structure": "a calculated one from the Alexandria database"}, "values": {"host_band_gap_eV": 2.42, "stable_charges": [1, 0, -1], "transition_levels": [{"charges": "+1/0", "above_valence_band_eV": null, "below_conduction_band_eV": null}, {"charges": "0/-1", "above_valence_band_eV": 1.05, "below_conduction_band_eV": 1.37, "kind": "hole localised at the defect"}], "formation_energy_with_fermi_level_at_valence_band_top_eV": {"+1": null, "0": 1.57, "-1": 2.62}, "formation_energy_with_fermi_level_in_mid_gap_eV": 1.41, "growth_for_these_energies": {"favours_the_defect": "most", "chemical_potentials_from_elements_at_0_K_eV": {"Li": -2.43, "Cd": -1.41}, "in_equilibrium_with": ["the phases into which the crystal would decompose, in its place", "O₂ gas at 1000 K and 1 bar", "solid CdO from the Materials Project", "solid Li₂CdO₂ from OQMD"]}, "unpaired_electrons": {"+1": null, "0": 1, "-1": 0}, "capture_of_a_carrier": {"charge_before": 0, "captures": "electron", "zero_phonon_line_eV": 1.37, "relaxation_energy_eV": 0.83, "mean_phonon_energy_meV": 46, "huang_rhys_factor": 18.1, "classical_barrier_to_nonradiative_capture_eV": 0.09, "emission_peak_if_radiative_eV": null, "emission_width_at_300_K_eV": null}}, "ground_state": {"method": "r²SCAN", "program": "our DFT code", "energy_above_hull_meV_per_atom": 121, "magnetic_order": "none"}, "notes_on_the_results": {"notes": ["Aligned by the mean electrostatic potential, HSE06's valence-band top lies 0.72 eV below r²SCAN's, and its conduction-band bottom 0.25 eV above r²SCAN's, whose gap is 1.45 eV with the supercell's settings. Unless it is said below, a deep level stays put while those edges move, so its depth changes by that edge's shift.", "The formation energies and levels are from single points in our DFT code with r²SCAN, at the same k-point, on the structures that VASP relaxed: the perfect cell's and the defect's at charges of +1 and −1, and also as the trapped hole distorts it. The elements' energies are our DFT code's too, as the chemical potentials are. The structures, the spins, the orbitals that decide which states count and the relaxation that follows a capture are VASP's. So are r²SCAN's own gap and band edges above, and the energy by which the perfect crystal traps a carrier, which therefore compares only roughly with the energies here.", "The level (+1/0) isn't settled, since if the localised hole comes out too deep, it comes out too near the valence band. At the level (0/−1) the hole is localised on a single O (one with 1 Cd, 1 Li and 2 Mg neighbours). Its energy is taken from the orbital that it empties, in the distorted cell with that orbital filled, since r²SCAN would spread it out, and moves with the valence-band top from r²SCAN to HSE06.", "At a charge of −1, it has 4 O at 2.01 to 2.12 Å, where Cd had 4 O at 2.18 to 2.21 Å. At a charge of +1, it has 4 O at 1.94 to 2.00 Å, where Cd had 4 O at 2.18 to 2.21 Å, and lies 0.3 Å off the site, and 2 O atoms have moved 0.9 Å off their sites, and two O have formed a bond of 1.54 Å. At a charge of 0 the defect has the localised hole. 82% of its orbital is on one O. The O's 2 bonds to Mg, of 1.95 Å, lengthen by 0.05 Å, its bond to Li, of 2.11 Å, lengthens by 0.73 Å, and its bond to Cd, of 2.15 Å, lengthens by 0.07 Å. The O moves 0.40 Å relative to those neighbours.", "These energies put the crystal 121 meV per atom above its competing phases of other formulas, so it is taken as level with them, which narrows the chemical potentials' range or fixes them.", "At a charge of 0 the defect can capture an electron from the conduction-band bottom, which frees 1.37 eV. The atoms then move, by 2.9 amu^½ Å in mass-weighted distance, and give 0.83 eV to phonons, so the emission peaks at 0.53 eV. Of that relaxation, 0.23 eV is the correction for the cell's size, mostly for the ions' polarisation beyond it. The motion and its forces are only those within the cell. By the forces that set off that motion, the phonons' mean energy is 46 meV, and so the Huang–Rhys factor is 18. That makes the band 0.46 eV wide at half its height in the cold, and 0.55 eV at 300 K. The two states' parabolas cross 0.09 eV up, which is the classical barrier to capture without light. Any error in HSE06's gap passes into these energies. Stiff modes rule the phonons' mean energy, so the Huang–Rhys factor is a lower bound. By these energies so much of what the capture frees goes to phonons that it would hardly give light, so its peak and width are only for information. In our tests in GaN, this method's emission peaks were 0.15 to 0.9 eV too low.", "By this method a hole also traps itself in the perfect crystal, by perhaps 0.16 eV, so no more than the rest of its depth binds it to the defect.", "O₂ is taken as no richer than at 1000 K and 1 bar, and all else is at 0 K. No growth is in equilibrium with so unstable a crystal. Its own atoms' chemical potentials are on average 0.12 eV higher than those that are used, and one element's may be many times that, which would shift the formation energies, but not the levels.", "With two or more holes, this defect may have a lower structure than the search found, since two O atoms can then bond, and not every pair was tried. So the values that this is likeliest to change aren't given, and the others are for the structures that were found.", "The remaining notes are on the crystal's structure and ground state.", "Another structure of this formula, one from OQMD in space group R-3m, lies 62 meV per atom below the crystal."]}, "run_times": {"this_property": ["Our DFT code, r²SCAN single point (8 atoms, 80 k-points): 5 s on 4 vCPUs (AMD EPYC).", "Our DFT code, HSE06 single point (8 atoms, 128 k-points): 41 s on 16 vCPUs (AMD EPYC).", "Our DFT code, r²SCAN single point with band energies (8 atoms, 225 k-points, bands at 4 k-points): 7 s on 4 vCPUs (AMD EPYC).", "Our DFT code, r²SCAN DFPT Γ-point phonons, permittivity and Born charges with their ground state (8 atoms, 216 k-points, further k-points of its own for the field's response): 83 s on 16 vCPUs (AMD EPYC).", "pydefect, finite-size charge corrections, 18 runs: 2 to 4 s each on 4 vCPUs, summing to 46 s.", "Our DFT code, r²SCAN single point, 4 runs (72 atoms, 1 k-point): from 24 s to 52 s (charged cell) on 4 vCPUs (Intel Xeon), summing to 2.4 min.", "Our DFT code, r²SCAN single point with band energies (8 atoms, 225 k-points, bands at 19 k-points): 28 s on 4 vCPUs (Intel Xeon).", "Its runs, timed or not, include those on the perfect crystal, and any on an element, but not those behind its hull of competing phases."]}}